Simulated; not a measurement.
{"material": "YGe on ZnO(10-10)", "family": "contacts to zinc oxide and gallium oxide", "design": {"semiconductor": "ZnO", "face": "(10-10)", "contact": "YGe"}, "name": "YGe on ZnO(10-10)", "semiconductor": "ZnO", "semiconductor_face": "(10-10)", "contact": "YGe", "contact_structure": "CrB type", "contact_space_group": "Cmcm", "spin": "none, so any magnetic order is left out", "terminating_element": null, "segregated_element": null, "method": "Periodic cells of alternating semiconductor and contact, each with two interfaces and its own orientation of the contact, which takes the strain. The learned potential PET-MAD chose each cell's endings and arrangement. Our DFT code then relaxed all but the semiconductor's middle in r²SCAN (PAW, 480 eV). A barrier joins r²SCAN's Fermi level to the bulk's HSE06 band edges through the electrostatic potential in that middle, with spin–orbit coupling in the valence edge. It and the interface energy are means of the cell's two interfaces. The interface energy is against the bulk semiconductor and the strained contact, whose strain energy is the learned potential's, at the chemical potentials given, which are in the middle of any range that is left free, and against the pure element for any added atoms. That with no reservoir has each cell at the potentials that favour it least, of those that the two crystals allow. A relaxation has settled once its forces are under 0.12 eV/Å and the next step promises under 0.03 eV, or once they are under 0.35 eV/Å and two steps have gained under 0.03 eV.", "check_against_measurements": {"summary": "This method failed its comparison with measurements on such contacts. Against published electron barriers of 28 contacts on ZnO and β-Ga₂O₃, it was 0.57 eV off (root mean square), and 0.28 eV too low on average. The difference between two contacts was 0.75 eV off, which is worse than the 0.25 eV of predicting none, as it makes barriers vary with the metal far more than measured ones do. Compounds and interface energies are unchecked. That comparison came before the search was made to favour stoichiometric faces, and a rerun of most of its cases was still worse than predicting none. The calculated gaps of ZnO and β-Ga₂O₃ are only 2.50 and 4.19 eV, against a measured 3.35 (as quoted in Allen's thesis, University of Canterbury, 2008) and 4.88 (as quoted by Mock et al., Physical Review B 96, 245205, 2017), so hole barriers are probably too low. So these values are this method's, and aren't known to be a real contact's.", "properties": {}}, "notes": ["every interface is clean and at 0 K; the search lets the outer 3 to 4 Å of each crystal mix, which for a reactive metal can take up most or all of the contact, as that may be only 11 Å thick", "the search is short and can miss the lowest arrangement, and the barriers have no image lowering or band bending", "the k-mesh is shifted to leave out the zone's centre, so states at a band's very edge aren't sampled; a negative barrier means that the Fermi level lies in the band, and its size is rough", "VASP supplied the band edges' small steps from the k-mesh to the true extrema, and the spin–orbit shift", "in choosing the cells, any more or less O than a stoichiometric face has was priced at whichever end of the semiconductor's range of chemical potentials favours it least"], "caution": "Some of these results are doubtful; see the notes after them.", "electron_barrier_eV": -0.24, "hole_barrier_eV": 2.74, "hse06_band_gap_eV": 2.5, "interface_energy_J_per_m2": -2.52, "interface_energy_with_no_reservoir_J_per_m2": -0.84, "values_are": "means over the cells", "cells_without_a_result": 0, "barrier_standard_error_eV": 0.27, "barrier_standard_error_is": "from the 0.27 eV by which such a contact's cells usually scatter", "chemical_potentials_against_the_elements_eV": {"Zn": -1.64, "O": -1.64, "Y": -1.0, "Ge": -1.0}, "cells": [{"contact_face": "(010)", "contact_strains_percent": [5.6, -5.5], "area_angstrom2": 67.7, "formula": "Ge24O64Y30Zn59", "electron_barrier_eV": -0.24, "hole_barrier_eV": 2.74, "interface_energy_J_per_m2": -2.52, "k_mesh": [4, 2, 1], "largest_force_eV_per_angstrom": 0.081, "relaxation_settled": true, "thickest_mixed_layer_angstrom": 3.3, "contact_atoms": 54, "contact_atoms_over_3.6_angstrom_from_the_semiconductors": 32, "structure_from_the_learned_potential": {"lattice_angstrom": [[3.239, 5.226, 0.0], [-9.716, 5.226, 0.0], [-0.455, -2.058, 40.189]], "species": ["Ge", "Ge", "Ge", "Ge", "Y", "Y", "Y", "Y", "O", "Zn", "Zn", "O", "O", "Zn", "Y", "Y", "Zn", "Y", "O", "Y", "O", "Y", "O", "O", "Zn", "Zn", "O", "Zn", "Zn", "O", "O", "O", "Zn", "Zn", "O", "O", "O", "O", "O", "Zn", "Zn", "Zn", "Zn", "Zn", "O", "Zn", "O", "Zn", "O", "Zn", "O", "Zn", "O", "Zn", "O", "Zn", "O", "Zn", "O", "Zn", "O", "Zn", "O", "Zn", "O", "Zn", "O", "Zn", "O", "Zn", "O", "Zn", "O", "Zn", "O", "Zn", "O", "Zn", "O", "Zn", "O", "Zn", "O", "Zn", "O", "Zn", "O", "Zn", "O", "Zn", "O", "Zn", "O", "Zn", "O", "Zn", "O", "Zn", "O", "Zn", "O", "Zn", "O", "Zn", "O", "Zn", "O", "Zn", "Zn", "Zn", "O", "Zn", "O", "O", "O", "Zn", "O", "O", "Zn", "Zn", "O", "O", "Zn", "Zn", "O", "Zn", "O", "Zn", "Zn", "O", "O", "Y", "O", "O", "O", "Zn", "O", "Y", "Y", "Y", "Y", "Ge", "Ge", "Ge", "Ge", "Ge", "Ge", "Ge", "Ge", "Y", "Y", "Y", "Y", "Y", "Y", "Y", "Y", "Ge", "Ge", "Ge", "Ge", "Ge", "Ge", "Ge", "Ge", "Y", "Y", "Y", "Y", "Y", "Y", "Y", "Y", "Ge", "Ge", "Ge", "Ge"], "cartesian_positions_angstrom": [[-7.854, 7.078, -15.011], [-3.702, 8.428, -14.989], [0.966, 6.13, -15.005], [-2.827, 4.39, -14.967], [-5.363, 5.863, -14.088], [-6.474, 9.656, -13.95], [-0.415, 2.756, -13.093], [-3.998, 2.532, -12.822], [1.361, 3.977, -12.867], [-2.691, 5.478, -12.719], [-3.679, 8.578, -12.571], [0.132, 0.746, -12.353], [-2.19, 2.06, -11.74], [-5.691, 7.78, -11.567], [1.595, 5.194, -11.084], [-8.077, 5.676, -10.802], [-1.338, 5.215, -10.615], [-4.71, 5.245, -10.623], [-4.479, 3.08, -10.49], [-2.57, 2.725, -9.528], [-0.108, 0.741, -9.474], [-3.14, 7.908, -9.457], [-6.49, 4.923, -9.422], [0.134, 5.887, -9.402], [0.511, 2.827, -9.43], [-6.564, 8.091, -9.396], [-2.997, 5.638, -9.33], [-0.025, 0.066, -7.589], [0.018, 5.215, -7.53], [-0.058, 3.224, -7.55], [-3.213, 3.215, -7.474], [-6.481, 8.506, -7.478], [-6.513, 5.128, -7.409], [-3.21, 5.202, -7.356], [-3.225, 8.324, -7.348], [-8.118, 5.858, -6.605], [-4.887, 5.812, -6.571], [1.622, 5.841, -6.573], [-1.564, 5.816, -6.533], [-8.118, 7.849, -6.563], [-4.928, 7.802, -6.489], [-1.586, 2.578, -6.469], [-1.548, 7.783, -6.462], [-1.611, 5.226, -4.624], [-1.619, 3.251, -4.671], [1.621, 5.222, -4.662], [1.613, 3.238, -4.712], [-4.862, 5.23, -4.63], [-4.85, 3.257, -4.665], [-8.106, 5.248, -4.673], [-4.862, 8.486, -4.678], [-3.239, 2.62, -3.74], [0.0, 5.866, -3.74], [0.0, 2.62, -3.74], [0.0, 0.64, -3.74], [-3.239, 7.846, -3.74], [-3.239, 5.866, -3.74], [-6.478, 7.846, -3.74], [-6.478, 5.866, -3.74], [0.0, 5.233, -1.87], [0.0, 3.253, -1.87], [0.0, 0.008, -1.87], [-6.478, 8.479, -1.87], [-3.239, 5.233, -1.87], [-3.239, 3.253, -1.87], [-6.478, 5.233, -1.87], [-3.239, 8.479, -1.87], [-1.619, 2.62, -0.935], [1.619, 5.866, -0.935], [1.619, 2.62, -0.935], [-8.097, 5.866, -0.935], [-4.858, 2.62, -0.935], [-1.619, 5.866, -0.935], [-4.858, 7.846, -0.935], [-4.858, 5.866, -0.935], [1.619, 5.233, 0.935], [1.619, 3.253, 0.935], [-8.097, 5.233, 0.935], [-4.858, 8.479, 0.935], [-1.619, 5.233, 0.935], [-1.619, 3.253, 0.935], [-4.858, 5.233, 0.935], [-4.858, 3.253, 0.935], [0.0, 2.62, 1.87], [0.0, 0.64, 1.87], [-6.478, 7.846, 1.87], [-6.478, 5.866, 1.87], [-3.239, 2.62, 1.87], [0.0, 5.866, 1.87], [-3.239, 7.846, 1.87], [-3.239, 5.866, 1.87], [0.0, 0.008, 3.74], [-6.478, 8.479, 3.74], [-6.478, 5.233, 3.74], [-3.239, 8.479, 3.74], [0.0, 5.233, 3.74], [0.0, 3.253, 3.74], [-3.239, 5.233, 3.74], [-3.239, 3.253, 3.74], [1.609, 2.604, 4.594], [-8.092, 5.857, 4.656], [-4.852, 7.827, 4.626], [-4.855, 5.853, 4.696], [-1.625, 2.649, 4.676], [1.616, 5.894, 4.664], [-4.847, 2.596, 4.65], [-1.625, 5.841, 4.742], [-8.103, 5.149, 6.447], [-4.828, 5.148, 6.494], [1.606, 5.265, 6.493], [1.578, 3.29, 6.452], [-1.609, 5.214, 6.6], [-1.676, 3.239, 6.605], [-4.821, 3.175, 6.595], [-4.81, 8.398, 6.586], [-6.551, 7.785, 7.254], [0.044, 0.692, 7.353], [-6.491, 5.812, 7.4], [0.002, 2.68, 7.423], [-3.172, 7.685, 7.429], [0.029, 5.839, 7.551], [-3.287, 5.726, 7.6], [-3.231, 2.589, 7.609], [-6.454, 5.036, 9.127], [-6.738, 8.569, 9.072], [0.054, 0.164, 9.162], [0.01, 3.24, 9.326], [0.196, 5.277, 9.408], [-3.401, 5.029, 9.439], [-2.985, 8.27, 9.408], [-3.313, 3.006, 9.665], [-4.98, 8.016, 10.143], [-1.629, 5.36, 10.295], [-5.08, 5.818, 10.297], [1.857, 5.961, 10.345], [1.603, 2.837, 10.361], [-8.064, 5.139, 10.439], [-1.482, 3.058, 10.949], [-1.64, 7.397, 11.017], [-6.452, 5.578, 12.142], [2.777, 4.978, 12.165], [1.091, 2.367, 12.682], [-4.582, 8.221, 12.966], [-3.722, 4.289, 12.984], [0.244, 6.16, 13.076], [-4.316, 6.28, 14.545], [0.759, 4.077, 14.551], [-8.337, 4.971, 14.632], [-3.369, 2.626, 14.816], [-1.765, 5.218, 15.116], [-6.722, 7.658, 15.14], [-0.852, 1.431, 15.147], [-5.89, 3.722, 15.188], [-4.229, 6.398, 17.576], [-8.275, 5.095, 17.574], [0.681, 3.87, 17.564], [-3.388, 2.542, 17.647], [-6.651, 7.715, 18.184], [-0.941, 1.248, 18.188], [-1.77, 5.149, 18.193], [-5.848, 3.809, 18.214], [-6.25, 5.766, 19.978], [2.682, 4.471, 19.973], [-1.356, 3.196, 19.984], [-2.198, 7.078, 19.989], [1.059, 1.873, 20.608], [0.263, 5.8, 20.555], [-3.81, 4.472, 20.607], [-4.629, 8.363, 20.587], [-6.255, 5.752, 22.993], [2.674, 4.459, 23.03], [-1.363, 3.186, 23.057], [-2.19, 7.023, 23.024], [1.063, 1.886, 23.626], [0.279, 5.799, 23.401], [-3.849, 4.405, 23.588], [-4.605, 8.363, 23.561]]}, "structure_relaxed_in_r2scan": {"lattice_angstrom": [[3.239, 5.226, 0.0], [-9.716, 5.226, 0.0], [-0.43, -2.09, 40.242]], "species": ["Ge", "Ge", "Ge", "Ge", "Y", "Y", "Y", "Y", "O", "Zn", "Zn", "O", "O", "Zn", "Y", "Y", "Zn", "Y", "O", "Y", "O", "Y", "O", "O", "Zn", "Zn", "O", "Zn", "Zn", "O", "O", "O", "Zn", "Zn", "O", "O", "O", "O", "O", "Zn", "Zn", "Zn", "Zn", "Zn", "O", "Zn", "O", "Zn", "O", "Zn", "O", "Zn", "O", "Zn", "O", "Zn", "O", "Zn", "O", "Zn", "O", "Zn", "O", "Zn", "O", "Zn", "O", "Zn", "O", "Zn", "O", "Zn", "O", "Zn", "O", "Zn", "O", "Zn", "O", "Zn", "O", "Zn", "O", "Zn", "O", "Zn", "O", "Zn", "O", "Zn", "O", "Zn", "O", "Zn", "O", "Zn", "O", "Zn", "O", "Zn", "O", "Zn", "O", "Zn", "O", "Zn", "O", "Zn", "Zn", "Zn", "O", "Zn", "O", "O", "O", "Zn", "O", "O", "Zn", "Zn", "O", "O", "Zn", "Zn", "O", "Zn", "O", "Zn", "Zn", "O", "O", "Y", "O", "O", "O", "Zn", "O", "Y", "Y", "Y", "Y", "Ge", "Ge", "Ge", "Ge", "Ge", "Ge", "Ge", "Ge", "Y", "Y", "Y", "Y", "Y", "Y", "Y", "Y", "Ge", "Ge", "Ge", "Ge", "Ge", "Ge", "Ge", "Ge", "Y", "Y", "Y", "Y", "Y", "Y", "Y", "Y", "Ge", "Ge", "Ge", "Ge"], "cartesian_positions_angstrom": [[-7.892, 7.096, -15.048], [-3.745, 8.514, -15.049], [0.884, 6.455, -14.967], [-2.849, 4.133, -14.887], [-5.284, 5.947, -14.145], [-6.655, 9.693, -13.948], [-0.509, 2.809, -13.0], [-4.096, 2.458, -12.776], [1.29, 4.01, -12.801], [-2.654, 5.358, -12.749], [-3.734, 8.72, -12.633], [0.064, 0.772, -12.356], [-2.266, 2.043, -11.69], [-5.686, 7.851, -11.578], [1.581, 5.2, -11.02], [-8.087, 5.778, -10.872], [-1.326, 5.164, -10.584], [-4.765, 5.289, -10.693], [-4.528, 3.119, -10.494], [-2.627, 2.75, -9.549], [-0.082, 0.764, -9.47], [-3.168, 7.932, -9.497], [-6.538, 4.956, -9.447], [0.119, 5.916, -9.347], [0.437, 2.89, -9.459], [-6.589, 8.103, -9.39], [-3.043, 5.628, -9.353], [-0.006, 0.089, -7.612], [0.025, 5.209, -7.522], [-0.02, 3.228, -7.504], [-3.199, 3.23, -7.443], [-6.46, 8.533, -7.465], [-6.503, 5.14, -7.459], [-3.207, 5.216, -7.398], [-3.214, 8.336, -7.361], [-8.092, 5.866, -6.598], [-4.885, 5.819, -6.576], [1.639, 5.848, -6.56], [-1.57, 5.827, -6.526], [-8.088, 7.86, -6.568], [-4.91, 7.811, -6.506], [-1.571, 2.587, -6.476], [-1.544, 7.795, -6.473], [-1.612, 5.225, -4.644], [-1.619, 3.252, -4.654], [1.624, 5.22, -4.679], [1.617, 3.239, -4.692], [-4.863, 5.234, -4.66], [-4.851, 3.259, -4.652], [-8.105, 5.247, -4.696], [-4.86, 8.484, -4.669], [-3.239, 2.62, -3.74], [0.0, 5.866, -3.74], [0.0, 2.62, -3.74], [0.0, 0.64, -3.74], [-3.239, 7.846, -3.74], [-3.239, 5.866, -3.74], [-6.478, 7.846, -3.74], [-6.478, 5.866, -3.74], [0.0, 5.233, -1.87], [0.0, 3.253, -1.87], [0.0, 0.008, -1.87], [-6.478, 8.479, -1.87], [-3.239, 5.233, -1.87], [-3.239, 3.253, -1.87], [-6.478, 5.233, -1.87], [-3.239, 8.479, -1.87], [-1.619, 2.62, -0.935], [1.619, 5.866, -0.935], [1.619, 2.62, -0.935], [-8.097, 5.866, -0.935], [-4.858, 2.62, -0.935], [-1.619, 5.866, -0.935], [-4.858, 7.846, -0.935], [-4.858, 5.866, -0.935], [1.619, 5.233, 0.935], [1.619, 3.253, 0.935], [-8.097, 5.233, 0.935], [-4.858, 8.479, 0.935], [-1.619, 5.233, 0.935], [-1.619, 3.253, 0.935], [-4.858, 5.233, 0.935], [-4.858, 3.253, 0.935], [0.0, 2.62, 1.87], [0.0, 0.64, 1.87], [-6.478, 7.846, 1.87], [-6.478, 5.866, 1.87], [-3.239, 2.62, 1.87], [0.0, 5.866, 1.87], [-3.239, 7.846, 1.87], [-3.239, 5.866, 1.87], [0.0, 0.008, 3.74], [-6.478, 8.479, 3.74], [-6.478, 5.233, 3.74], [-3.239, 8.479, 3.74], [0.0, 5.233, 3.74], [0.0, 3.253, 3.74], [-3.239, 5.233, 3.74], [-3.239, 3.253, 3.74], [1.607, 2.608, 4.615], [-8.093, 5.859, 4.65], [-4.85, 7.831, 4.652], [-4.855, 5.854, 4.686], [-1.626, 2.652, 4.697], [1.618, 5.898, 4.656], [-4.845, 2.597, 4.67], [-1.624, 5.841, 4.733], [-8.11, 5.153, 6.459], [-4.832, 5.157, 6.505], [1.604, 5.282, 6.507], [1.566, 3.306, 6.451], [-1.608, 5.223, 6.614], [-1.681, 3.248, 6.603], [-4.819, 3.182, 6.587], [-4.815, 8.402, 6.589], [-6.565, 7.788, 7.267], [0.043, 0.711, 7.367], [-6.496, 5.814, 7.402], [-0.006, 2.699, 7.454], [-3.166, 7.691, 7.446], [0.028, 5.864, 7.553], [-3.286, 5.727, 7.602], [-3.233, 2.616, 7.649], [-6.467, 5.041, 9.14], [-6.746, 8.568, 9.069], [0.04, 0.151, 9.176], [-0.022, 3.296, 9.33], [0.176, 5.323, 9.43], [-3.393, 5.05, 9.465], [-2.998, 8.276, 9.383], [-3.315, 3.038, 9.661], [-4.982, 8.025, 10.148], [-1.638, 5.414, 10.307], [-5.096, 5.828, 10.295], [1.852, 5.98, 10.337], [1.569, 2.878, 10.35], [-8.07, 5.103, 10.445], [-1.484, 3.081, 10.996], [-1.648, 7.442, 11.057], [-6.441, 5.615, 12.158], [2.786, 5.007, 12.175], [1.127, 2.335, 12.67], [-4.493, 8.207, 12.982], [-3.699, 4.328, 13.012], [0.263, 6.2, 13.062], [-4.329, 6.287, 14.605], [0.706, 4.036, 14.522], [-8.361, 4.957, 14.669], [-3.38, 2.623, 14.841], [-1.768, 5.229, 15.139], [-6.716, 7.678, 15.156], [-0.885, 1.375, 15.176], [-5.883, 3.758, 15.224], [-4.239, 6.377, 17.598], [-8.28, 5.091, 17.597], [0.66, 3.844, 17.544], [-3.393, 2.563, 17.654], [-6.667, 7.699, 18.159], [-0.959, 1.236, 18.171], [-1.776, 5.151, 18.198], [-5.862, 3.79, 18.221], [-6.258, 5.76, 19.987], [2.664, 4.455, 20.009], [-1.36, 3.184, 20.007], [-2.192, 7.099, 20.008], [1.032, 1.85, 20.607], [0.253, 5.794, 20.502], [-3.804, 4.484, 20.596], [-4.641, 8.364, 20.578], [-6.285, 5.78, 22.974], [2.637, 4.398, 23.088], [-1.394, 3.216, 23.25], [-2.129, 7.132, 23.082], [1.032, 1.808, 23.592], [0.287, 5.798, 23.263], [-3.847, 4.577, 23.46], [-4.614, 8.358, 23.577]]}}], "notes_on_the_results": {"notes": ["in cell 1 one or more of the contact's atoms have at least four O neighbours, as in their oxide, which the mixed layer's thickness can miss; the barrier is that of this reacted interface", "at electron barriers under 0.37 eV the Fermi level is inside r²SCAN's own conduction band, whose electrons may hold the barrier up", "in its cell the two crystals have mixed, so the interface isn't abrupt: the barrier there is that of the mixed layer found, and not of the contact's own crystal and face, and the interface energy includes the heat of that reaction, as far as this thin cell and short search let it go", "the search could add or remove atoms at the chemical potentials given, as if from a reservoir, and the interface energy includes what that gained; had the two crystals been their only source, with pure elements left over, the same cells would give −0.84 J/m², or less if those elements reacted in turn"]}, "run_times": ["structure search with the learned potential PET-MAD, 2 runs (177 to 178 atoms): 699 to 1,295 s each on 16 vCPUs (AMD EPYC, Intel Xeon).", "r²SCAN relaxation in our DFT code (177 atoms): 756 s on 16 vCPUs (Intel Xeon).", "r²SCAN single point in our DFT code (177 atoms): 580 s on 16 vCPUs (AMD EPYC)."]}